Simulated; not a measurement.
{"formula": "Ba2CaUO6", "space_group": "C2/m", "property": "point defect", "of": {"defect": "O vacancy", "site": ["O", "8j", 0.0413, 0.2621, 0.3063]}, "method": {"name": "DD-RSH-CAM supercell at one k-point, with the atoms held where r²SCAN left them after a search in PBEsol, and corrected for its size, with a higher spin's energy counted from its closed shell's by a second code", "program": "VASP 6.6.1, with our DFT code for the band gap and the permittivities, our DFT code for the energy of a higher spin against its closed shell, and pydefect 0.10.1 for the correction", "known_error": "Seven anion vacancies' levels were 0.2 eV from measured ones on average. None of those checks against measurement had a state whose energy was counted from its closed shell's by a second code, as one is here."}, "notes": ["The remaining notes are on the crystal's structure and ground state.", "Where empty 5f levels set the gap, that in r²SCAN can be far narrower than a hybrid functional's, and we haven't tested it against measurement.", "With spin–orbit coupling a gap in r²SCAN is usually too narrow, so it needn't be nearer the real one than the gap without."], "caution": "Some of these results are doubtful; see the notes after them.", "structure": {"cell": {"a": 10.617, "b": 6.117, "c": 6.193, "beta": 125.52}, "sites": [["Ba", "4i", 0.2502, 0, 0.7431], ["Ca", "2a", 0, 0, 0], ["U", "2d", 0, 0.5, 0.5], ["O", "4i", 0.2652, 0, 0.1902], ["O", "8j", 0.0413, 0.2621, 0.3063]], "relaxed_in": "r²SCAN", "starting_structure": "a calculated one from the Alexandria database"}, "values": {"host_band_gap_eV": 5.86, "stable_charges": [2, 1, 0], "further_charges_may_be_stable": true, "transition_levels": [{"charges": "+2/+1", "above_valence_band_eV": 2.55, "below_conduction_band_eV": 3.31}, {"charges": "+1/0", "above_valence_band_eV": 4.03, "below_conduction_band_eV": 1.82}]}, "ground_state": {"method": "r²SCAN", "program": "our DFT code", "energy_above_hull_meV_per_atom": 0, "magnetic_order": "none"}, "notes_on_the_results": {"notes": ["Charges from +2 to 0 were calculated, in a supercell of 60 atoms whose images lie 10.6 Å apart. There, at one mean-value k-point, away from Γ, VASP relaxed eight defect structures with PBEsol, and then, with r²SCAN, the best at each charge that the defect held. A relaxation stops, often at its first step in the second functional, once it is predicted to gain under 4 meV more in the first or 8 meV in the second, and that gain is counted. One that runs out of steps may have up to 50 meV left. The size correction (after Kumagai and Oba) uses a static permittivity of 14.0 to 19.5 by axis. Of two sites it is on the one that is lowest at a charge of +2, by 0.04 eV in PBEsol. Its other charges were started only there, and on another site its levels may differ.", "VASP then ran DD-RSH-CAM on three of the defect's structures and on the perfect cell, with the atoms held. Those are the states that were stable in r²SCAN or might become so, and the hybrid hasn't tested any other charge. The valence-band top is the perfect cell's highest level, moved by r²SCAN's step from its k-point to the true top, and the gap of 5.9 eV is DD-RSH-CAM's by our DFT code. These values leave out spin–orbit coupling, which narrows the ground state's gap by 0.29 eV. DD-RSH-CAM's share of exact exchange falls from 100% at short range to 25% at long range, which is the inverse of the crystal's electronic permittivity, and is half way between at 0.3 Å. Where a band edge is made of f levels, DD-RSH-CAM's gap can be far too wide. In our tests of CeO₂ and ThO₂, whose f shells are empty, it is 5.0 and 7.3 eV, where HSE06 gives 3.6 and 6.1.", "As the Fermi level rises through the gap, the defect's charge goes from +2 to +1, then 0. (+2/+1) lies 2.55 eV above the valence-band top and 3.31 eV below the conduction-band bottom. (+1/0) lies 4.03 eV above the valence-band top and 1.82 eV below the conduction-band bottom. No negative state was found to be stable in the gap.", "Counting from the valence-band top, the study from r²SCAN's energies, in HSE06's gap of 4.1 eV, has (+2/+1) at 2.35 eV; (+1/0) at 3.03 eV. That puts (+2/+1) 1.76 eV and (+1/0) 1.08 eV below HSE06's conduction-band bottom.", "At a charge of +2, its nearest U (at first 2.09 Å away) moves about 0.05 Å inwards, and its nearest Ca (at first 2.32 Å away) moves about 0.1 Å outwards. At a charge of +1, with one unpaired electron and 87% of the atoms' spin on one U, its nearest U (at first 2.09 Å away) moves by under 0.05 Å on average, and its nearest Ca (at first 2.32 Å away) moves about 0.05 Å outwards. At a charge of 0, with two unpaired electrons and 71% of the atoms' spin on one U, its nearest U (at first 2.09 Å away) moves by under 0.05 Å on average, and its nearest Ca (at first 2.32 Å away) moves about 0.05 Å outwards.", "Where a closed shell's last filled and first empty orbitals lay close in energy and were at least partly localised, our DFT code relaxed it in r²SCAN both without spin and as a triplet. For the charge of 0, where they lay 0.04 eV apart, the triplet was then relaxed in VASP too, and there it lies 2.36 eV lower than the closed shell once the spread carriers have moved with the band edges (0.56 eV lower before), and so takes its place. Our DFT code then ran DD-RSH-CAM on both spins, each held at its own structure in r²SCAN. The higher spin's energy is VASP's for the closed shell plus our DFT code's difference, and its atoms' spins are our DFT code's, by Hirshfeld's partition. In DD-RSH-CAM the triplet at 0 is 1.44 eV lower than the closed shell, and takes its place. No state with opposed spins and no net moment was sought.", "At a charge of 0, DD-RSH-CAM leaves a force of 1.7 eV/Å, net of any in the perfect cell, on an atom, so that state might gain up to some tenths of an eV by relaxing.", "Much of the conduction-band bottom lies on U, whose 5f levels r²SCAN misplaces, so the defect's levels are less sure than usual. No run was made at a negative charge, since the search stops where PBEsol shows no level of the defect's own for more electrons, so such a state isn't ruled out.", "Each charge's spin was chosen at a k-point that splits degenerate levels, and in PBEsol unless another came close there or a triplet was run as above, so a higher one may be the true one.", "Another form of this crystal is 1 meV per atom lower, so this one may be unstable to a distortion that this supercell can't hold."]}, "run_times": {"this_property": ["Our DFT code, r²SCAN DFPT permittivity and Born charges with their ground state (10 atoms, 108 k-points, 288-point k-mesh for the field's response in a reduced basis, 768-point k-mesh for the sum of the electric susceptibility): 3.3 min on 16 vCPUs (Intel Xeon).", "Our DFT code, RPA@r²SCAN dielectric matrix at one q-point with its ground state (10 atoms, 4 k-points, 683 empty bands, 150 eV screening cutoff): 16 s on 16 vCPUs (Intel Xeon).", "Our DFT code, DD-RSH-CAM single point (10 atoms, 60 k-points): 56 s on 16 vCPUs (Intel Xeon).", "Our DFT code, DD-RSH-CAM's screened stand-in single point with band energies (10 atoms, 60 k-points, bands at 7 k-points): 91 s on 16 vCPUs (Intel Xeon).", "Our DFT code, r²SCAN single point (10 atoms, 60 k-points): 7 s on 4 vCPUs (Intel Xeon).", "Our DFT code, HSE06 single point with band energies (10 atoms, 60 k-points, bands at 7 k-points): 62 s on 16 vCPUs (Intel Xeon).", "Our DFT code, r²SCAN single point with band energies (10 atoms, 5×5×5 k-mesh, bands at 4 k-points): 13 s on 4 vCPUs (Intel Xeon).", "Our DFT code, r²SCAN DFPT Γ-point phonons, permittivity and Born charges with their ground state (10 atoms, 108 k-points, 288-point k-mesh for the field's response in a reduced basis, 768-point k-mesh for the sum of the electric susceptibility): 11 min on 16 vCPUs (Intel Xeon).", "pydefect, finite-size charge corrections, 9 runs: 2 to 3 s each on 4 vCPUs (AMD EPYC), summing to 23 s.", "Our DFT code, r²SCAN relaxation of a supercell's atoms, to compare its spins, 2 runs (59 atoms, 1 k-point): 4.0 min (4 steps) and 27 min (spin-polarised, 5 steps) on 4 vCPUs (Intel Xeon).", "Our DFT code, DD-RSH-CAM single point of a supercell, to compare its spins, 2 runs (59 atoms, 1 k-point): 8.1 min (spin-polarised) and 12 min on 4 vCPUs (Intel Xeon).", "Its runs, timed or not, include those on the perfect crystal, and the semilocal search for the defect's structures."]}}